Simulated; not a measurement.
{"formula": "Ge2SiO6", "space_group": "C2/c", "property": "point defect", "of": {"defect": "F on O's site", "site": ["O", "8f", 0.0989, 0.169, 0.1604]}, "method": {"name": "r²SCAN supercell at one k-point, searched from several starting structures in PBEsol, relaxed in VASP, given its energies by single points in our DFT code, corrected for its size, and set against HSE06's band edges", "program": "VASP 6.6.1 for the supercells' structures, with our DFT code for their energies, our DFT code for the band edges and the permittivity, and pydefect 0.10.1 for the correction", "known_error": "Twenty donors' levels were 0.15 eV from measured ones on average, but the seven deeper than 0.1 eV were 0.4 off and the worst 1.4; formation energies were 0.5 eV off for Schottky and Frenkel pairs, nearly all in halides, and a like calculation of neutral oxygen vacancies was 0.8 eV off. All those tests but the oxygen vacancies' had VASP's energies for the supercells, and not our DFT code's. The cells weren't relaxed again in our DFT code, which would usually change the energies only slightly. A capture's relaxation and emission peak are more sensitive to that."}, "notes": ["The remaining notes are on the crystal's structure and ground state.", "The crystal's structure is within 0.1 Å of space group Ibam.", "The gap in r²SCAN is typically 20 to 30% too narrow, by our tests."], "caution": "Some of these results are doubtful; see the notes after them.", "values": {"host_band_gap_eV": 5.9, "stable_charges": [1, 0, -1], "transition_levels": [{"charges": "+1/0", "above_valence_band_eV": 3.65, "below_conduction_band_eV": 2.25}, {"charges": "0/-1", "above_valence_band_eV": 4.24, "below_conduction_band_eV": 1.66}], "formation_energy_with_fermi_level_at_valence_band_top_eV": {"+1": -2.19, "0": 1.46, "-1": 5.7}, "formation_energy_with_fermi_level_in_mid_gap_eV": 0.77, "growth_for_these_energies": {"favours_the_defect": "most", "chemical_potentials_from_elements_at_0_K_eV": {"F": -3.36, "O": -2.73}, "in_equilibrium_with": ["the phases into which the crystal would decompose, in its place", "elemental Ge", "solid GeO₂ from the Materials Project", "solid SiO₂ from the Materials Project", "solid SiOF₂ from our own calculations"]}, "unpaired_electrons": {"+1": 0, "0": 1, "-1": 0}, "capture_of_a_carrier": {"charge_before": 0, "captures": "hole", "zero_phonon_line_eV": 3.65, "relaxation_energy_eV": 2.08, "mean_phonon_energy_meV": 45, "huang_rhys_factor": null, "classical_barrier_to_nonradiative_capture_eV": 0.3, "emission_peak_if_radiative_eV": 1.57, "emission_width_at_300_K_eV": 0.86}}, "structure": {"cell": {"a": 10.689, "b": 11.198, "c": 5.162, "beta": 118.77}, "sites": [["Ge", "8f", 0.2495, 0.0839, 0.378], ["Si", "4e", 0, 0.2509, 0.25], ["O", "8f", 0.0983, 0.3329, 0.537], ["O", "8f", 0.0989, 0.169, 0.1604], ["O", "8f", 0.2485, 0.0496, 0.7076]], "relaxed_in": "r²SCAN", "starting_structure": "a calculated one from the Alexandria database"}, "ground_state": {"method": "r²SCAN", "program": "our DFT code", "energy_above_hull_meV_per_atom": 76, "magnetic_order": "none"}, "notes_on_the_results": {"notes": ["Charges from +1 to −1 were calculated, in a supercell of 72 atoms whose images lie 10.6 Å apart. There, at one mean-value k-point, away from Γ, VASP relaxed 14 defect structures with PBEsol, and then, with r²SCAN, the best at each charge that the defect held. A relaxation stops, often at its first step in the second functional, once it is predicted to gain under 4 meV more in the first or 8 meV in the second, and that gain is counted. One that runs out of steps may have up to 50 meV left. The size correction (after Kumagai and Oba) uses a static permittivity of 4.0 to 5.1 by axis. Of three sites it is on the one that is lowest at a charge of +1, by 0.00 and 0.08 eV in PBEsol. Its other charges were started only there, and on another site its levels may differ.", "Aligned by the mean electrostatic potential, HSE06's valence-band top lies 0.87 eV below r²SCAN's, and its conduction-band bottom 0.36 eV above r²SCAN's, whose gap is 4.68 eV with the supercell's settings. Unless it is said below, a deep level stays put while those edges move, so its depth changes by that edge's shift.", "The formation energies and levels are from single points in our DFT code with r²SCAN, at the same k-point, on the structures that VASP relaxed: the perfect cell's and the defect's at charges of +1, 0 and −1. The elements' energies are our DFT code's too, as the chemical potentials are. The structures, the spins, the orbitals that decide which states count and the relaxation that follows a capture are VASP's. So are r²SCAN's own gap and band edges above, and the energy by which the perfect crystal traps a carrier, which therefore compares only roughly with the energies here.", "At a charge of +1, it has 1 Si at 1.72 Å and 1 Ge at 1.94 Å, where O had 1 Si at 1.63 Å and 1 Ge at 1.74 Å. At a charge of 0, with one unpaired electron and 47% of the atoms' spin on one Ge, it has 1 Si at 1.58 Å, where O had 1 Si at 1.63 Å and 1 Ge at 1.74 Å (of which 1 Ge is now 3.14 Å away), and one Ge atom has moved 1.3 Å away from the defect's site. At a charge of −1, it has 1 Si at 1.57 Å, where O had 1 Si at 1.63 Å and 1 Ge at 1.74 Å (of which 1 Ge is now 3.48 Å away), and lies 0.3 Å off the site, and one Ge atom has moved 1.6 Å away from the defect's site.", "These energies put the crystal 76 meV per atom above its competing phases of other formulas, so it is taken as level with them, which narrows the chemical potentials' range or fixes them.", "At a charge of 0 the defect can capture a hole from the valence-band top, which frees 3.65 eV. The atoms then move, by 9.1 amu^½ Å in mass-weighted distance, and give 2.08 eV to phonons, so the emission peaks at 1.57 eV. Of that relaxation, 0.14 eV is the correction for the cell's size, mostly for the ions' polarisation beyond it. The motion and its forces are only those within the cell. By the forces that set off that motion, the phonons' mean energy is 45 meV, and so the Huang–Rhys factor is 46. That makes the band 0.72 eV wide at half its height in the cold, and 0.86 eV at 300 K. The two states' parabolas cross 0.30 eV up, which is the classical barrier to capture without light. Any error in HSE06's gap passes into these energies. Stiff modes rule the phonons' mean energy, and far softer ones the atoms' motion, so that Huang–Rhys factor can't be trusted. The hole is taken from its band's edge, though by this method it first traps itself in this crystal, by 0.78 eV, which would lower the zero-phonon line by as much. In our tests in GaN, this method's emission peaks were 0.15 to 0.9 eV too low.", "At a charge of 0 at least one starting structure didn't settle, or rearranged the whole cell, and is left out.", "F₂ and O₂ are taken as no richer than at 1000 K and 1 bar, and all else is at 0 K. With the Fermi level less than 2.19 eV above the valence-band top, or less than 0.20 eV below the conduction-band bottom, its energy is below zero, so it would form until it had pushed the Fermi level back. No growth is in equilibrium with so unstable a crystal. Its own atoms' chemical potentials are on average 0.08 eV higher than those that are used, and one element's may be many times that, which would shift the formation energies, but not the levels.", "Only the nearest neighbours are listed, so longer bonds may be left out. HSE06 often makes so wide a gap too narrow, by a few tenths of an eV or, in the widest, by over 2 eV, so levels may lie further from one edge or both than is given, and one just inside the true gap may be missed. The edges' error also passes into the formation energies of charged states, and of those with a shallow or localised carrier."]}, "run_times": {"this_property": ["Our DFT code, r²SCAN single point, 6 runs: from 11 s (18 atoms, 45 k-points) to 2.0 min (72 atoms, 1 k-point, spin-polarised) on 4 vCPUs (Intel Xeon), summing to 5.7 min.", "Our DFT code, HSE06 single point with band energies (18 atoms, 18 k-points, bands at 1 k-point): 44 s on 16 vCPUs (AMD EPYC).", "Our DFT code, r²SCAN single point with band energies (18 atoms, 81 k-points, bands at 4 k-points): 22 s on 4 vCPUs (Intel Xeon Platinum 8488C).", "Our DFT code, r²SCAN DFPT Γ-point phonons, permittivity and Born charges with their ground state (18 atoms, 45 k-points, further k-points of its own for the field's response): 25 s on 16 vCPUs (AMD EPYC).", "pydefect, finite-size charge corrections, 15 runs: 3 to 4 s each on 4 vCPUs (AMD EPYC), summing to 48 s.", "Its runs, timed or not, include those on the perfect crystal, and any on an element, but not those behind its hull of competing phases."]}}